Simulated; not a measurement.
{"formula": "C2H5K2NO5S2", "space_group": "P2_1/c", "property": "effective masses", "method": {"name": "r²SCAN+rVV10 without spin–orbit coupling or phonons, as the bare bands' conductivity masses, averaged over each edge's carriers at 300 K", "program": "The DFT code and BoltzTraP2 26.3.1"}, "notes": ["A carrier's mass is the harmonic mean over directions.", "The distance to the next band is the least at one k-point, among the states within 0.1 eV of the edge.", "A density-of-states mass gives the effective density of states at 300 K, and can lie under the conductivity mass where a band isn't parabolic.", "Coordinates of k are in the reciprocal axes of the conventional cell.", "The remaining notes are on the crystal's structure and ground state.", "The gap in r²SCAN+rVV10 is typically 20 to 30% too narrow, by our tests."], "caution": "Some of these results are doubtful; see the notes after them.", "values": {"electron_mass_mₑ": 3.2, "electron_masses_by_direction_mₑ": {"along b": 2.3, "at 3° from a": 2.5, "at 3° from the normal to the ab plane": 9.4}, "electron_density_of_states_mass_mₑ": 2.8, "effective_density_of_conduction_states_at_300_K_per_cm3": 1.1e+20, "conduction_bottom_at": "Γ", "distance_to_the_next_conduction_band_eV": 0.0, "hole_mass_mₑ": 21, "hole_masses_by_direction_mₑ": {"along b": 20, "at 16° from [10−1]": 20, "along [101]": 25}, "hole_density_of_states_mass_mₑ": 9.6, "effective_density_of_valence_states_at_300_K_per_cm3": 7.4e+20, "valence_top_at": "zone-boundary point k = (0.5, 0, 0)", "distance_to_the_next_valence_band_eV": 0.0}, "structure": {"cell": {"a": 5.63, "b": 19.785, "c": 7.506, "beta": 95.86}, "sites": [["K", "4e", 0.0884, 0.0537, 0.2462], ["K", "4e", 0.1239, 0.2379, 0.4958], ["C", "4e", 0.235, 0.1062, 0.8446], ["C", "4e", 0.4961, 0.0864, 0.8746], ["O", "4e", 0.0865, 0.0641, 0.8931], ["O", "4e", 0.1839, 0.1622, 0.7736], ["O", "4e", 0.1832, 0.6712, 0.279], ["O", "4e", 0.381, 0.1711, 0.2118], ["O", "4e", 0.3755, 0.7117, 0.0239], ["N", "4e", 0.346, 0.6429, 0.666], ["H", "4e", 0.1716, 0.6252, 0.6537], ["H", "4e", 0.3606, 0.6828, 0.58], ["H", "4e", 0.3854, 0.6603, 0.7951], ["H", "4e", 0.4571, 0.5707, 0.487], ["H", "4e", 0.4751, 0.5445, 0.7154], ["S", "4e", 0.3838, 0.5682, 0.0713], ["S", "4e", 0.3907, 0.6627, 0.1749]], "relaxed_in": "r²SCAN+rVV10", "starting_structure": "a measured one from the Crystallography Open Database"}, "ground_state": {"method": "r²SCAN+rVV10", "program": "dft", "energy_above_hull_meV_per_atom": 79, "magnetic_order": "none"}, "notes_on_the_results": {"notes": ["A check of the slopes at some points suggests that the interpolation makes the holes about 9% too heavy.", "The remaining notes are on the crystal's structure and ground state.", "Its volume ends 6% smaller than in the measured structure from which it began."], "on_the_method": {"known_error": "We have no test on bands as narrow as its electrons' and holes', whose masses depend strongly on the functional, and whose real carriers often hop as small polarons."}}, "run_times": {"this_property": ["r²SCAN+rVV10 single point with band energies, 6 runs (68 atoms, 12 k-points): from 21 s (bands at 26 k-points) to 1.8 min (bands at 320 k-points) on 16 vCPUs (AMD EPYC), summing to 6.3 min.", "BoltzTraP2, band interpolation and Boltzmann transport (68 atoms, 14 bands, 251 irreducible k-points): 12 s on 4 vCPUs (AMD EPYC).", "Together these used 1.7 vCPU-hours."]}}